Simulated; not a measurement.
{"reaction": "[Ti(H₃SiO₄)(OH)(H₂O)₄]²⁺ + H₄SiO₄ ⇌ [Ti(H₃SiO₄)₂(H₂O)₄]²⁺ + H₂O", "what": "Exchange of hydroxide, oxide or water for H₄SiO₄, to give Ti(IV) with 2 × silicate, at a net charge of +2", "ligand": {"name": "silicate", "as_a_neutral_molecule": "H₄SiO₄", "SMILES_without_its_movable_protons,_and_with_its_donors_numbered": "[O-:1][Si]([O-:2])([O-:3])[O-:4]"}, "about": "An equilibrium in water at 25 °C and infinite dilution, of the sort that decides what wet etches, cleans and polishes dissolve and keep in solution. A complex here has one central atom, and is given in its lowest form found, with whatever number of bound waters that has. Ions and ligands are crossed to fill series, so many of these species would really precipitate, polymerise or react further, or form too slowly to be seen, and none of that is considered.", "series": ["Exchange of hydroxide, oxide or water for H₄SiO₄, to give M(IV) with 2 × silicate, at a net charge of +2", "Exchange of hydroxide, oxide or water for L, with a charge of 0, to give Ti(IV) with 2 × L, at a net charge of +2", "Exchange of hydroxide, oxide or water for H₄SiO₄, to give Ti(IV) with n × silicate, at a net charge of +2", "Exchange of hydroxide, oxide or water for H₄SiO₄, to give Ti(IV) with 2 × silicate, at a net charge of q"], "method": {"solvent": "There are two models of the water, both inside a continuum. The fuller one gives each solute 12 explicit outer waters, beyond any that are bound to its centre. The other has no outer waters. The continuum has no hydrogen bonds, and hydrates small or highly charged ions too weakly, so without outer waters a reaction that neutralises charge is often too favourable by many powers of ten.", "structures": "The learned potential OrbMol-v2, with a cheap continuum and corrections from DFT, searched the number of bound waters, the donors, the protons' places, the shape and the conformation. The lowest forms were then relaxed in B3LYP-D4 by PySCF, in C-PCM water with SMD's radii, with def2-SVP on H to F, def2-TZVP on heavier atoms (less the main groups' f functions), and diffuse functions on N, chalcogens and halogens. They were ranked by their free energy in ωB97M-V, the main method, less 8 kJ/mol for each bound water, which is our estimate of its gain from outer waters. The lowest was given outer waters, as were any close second and any likely form with one or two more bound waters, which may last only among outer ones. The lowest of those was then taken, by that method and the potential's vibrations, or by DFT's own where those were in doubt. It's used in every method. The model with no outer waters uses the form from which that cluster was begun, which needn't be its own lowest. Except under its clusters, a species is described below as it is with no outer waters.", "outer_waters": "The learned potential searched about 250 arrangements of the outer waters on that form, and B3LYP-D4 relaxed the whole of the likeliest cluster in which the solute keeps its protons and ligands. Its vibrations are from one-sided differences of DFT's forces, less the potential's estimate of their anharmonic error. A solute X has the chemical potential of X(H₂O)₁₂, less that of (H₂O)₁₂ at a twelfth of the liquid's concentration. One minimum so stands for the liquid's many arrangements. Bound waters may come off as it relaxes, which leaves more than 12 outer ones, and those further ones are subtracted at water's own chemical potential. The solute's conformation isn't searched again among the waters, so it may keep an inner hydrogen bond that they would really open. A free ligand, or an ion with only water's ligands, usually has the mean of two or three independent searches. Any CCSD(T) value with outer waters is ωB97M-V's, plus what CCSD(T) changes in the reaction without them, in which each proton is for this counted as H₃O⁺ less H₂O. There is none if a species has another form among the waters.", "free_energies": "All methods share the terms for nuclear motion: a rigid rotor with B3LYP-D4's unscaled harmonic vibrations, from differences of its forces, with Grimme's free-rotor entropy for modes under about 100 cm⁻¹. Small imaginary wavenumbers, which waters' nearly free turns often give, count as real. The terms include the spin's multiplicity and the symmetry number, which for a complex and its clusters is that of its donors on the nearest ideal polyhedron, halved if it's chiral and its ligand isn't. A linear complex has the whole molecule's, if that is larger. Other forms, conformers and orbital degeneracy aren't counted. Solutes are at 1 mol/L, and water is the pure liquid.", "stand_ins": "So it searched again, with a closed-shell element standing in for the centre, for the outer waters of [Ti(H₃SiO₄)(OH)(H₂O)₄]²⁺, and for the outer waters of [Ti(H₃SiO₄)₂(H₂O)₄]²⁺. DFT relaxed both results with the real element, and the second was taken if it was clearly lower or a new form.", "energies": "Final energies are single points by PySCF, in the def2-TZVPD basis with density fitting, in SMD's continuum of water at 25 °C, with SMD18's radii for Br and I and at least 2 Å for each metal. Elements past Kr have def2's scalar-relativistic core potentials, and there is no other relativity, no spin–orbit coupling and no counterpoise correction. The second continuum is C-PCM, with 1.2 times the van der Waals radii (1.32 Å for H, and at least 2.4 Å for metals) and no surface tensions. The values in a vacuum are on the same structures. There most ions with two or more negative charges don't bind their last electrons, which only the basis holds in.", "water": "With outer waters, a water molecule's chemical potential is the step from (H₂O)₁₂ to (H₂O)₁₃, by the means of about 16 searches of each. Without them, it's that of one molecule in the continuum, at 55.34 mol/L.", "properties": "Charges, spins and Wiberg's bond orders are of ωB97M-V's orbitals in SMD, in intrinsic atomic orbitals that are built on the free atoms' Hartree–Fock orbitals. The frontier levels are that calculation's too, where the lowest empty one is often a diffuse state, and the dipole is about the centre of mass.", "tests": "Of 464 species that were searched again with twice the starts, 13 came out over 14 kJ/mol lower with outer waters, which is 2.5 powers of ten in a constant, and 13 as much higher. The largest fall was 25 kJ/mol. Of 925 searches of outer waters on ions that had several, 1 ended over 25 kJ/mol above their middle one, or the lower of two. Such a stray is left out, but wouldn't be noticed in a complex with a ligand, which nearly always has only one. In 189 reactions with no outer waters, ωB97M-V/def2-QZVPPD was 2.9 kJ/mol from the main method on average (4.2% of their free energies' mean size). In 189 reactions with no outer waters, ωB97M-V by Psi4 was 0.9 kJ/mol from the main method on average (1.3% of their free energies' mean size).", "runs": "The runs below include those on rival forms, whose warnings needn't apply to the forms that are used."}, "results": [{"model": "with 12 outer waters", "equation": "[Ti(H₃SiO₄)(OH)(H₂O)₄]²⁺ + H₄SiO₄ ⇌ [Ti(H₃SiO₄)₂(H₂O)₄]²⁺ + H₂O", "known_error": "We found too few measured constants of this sort to check it. As a rough guide, this is the check of our binding constants. Against 553 binding constants that were measured, or follow from measured constants, ωB97M-V's values with 12 outer waters were 2.5 powers of ten off on average (50% of their mean size), with a mean error of +1.8.", "scatter": "Independent searches of one solute's outer waters scatter by about 6 kJ/mol, which here is a standard deviation of about 1.5 in the value.", "log₁₀ K of exchange": {"ωB97M-V": -2.0, "PBE0-D3(BJ)": -2.2, "r²SCAN-D4": -3.3}, "agreement": "The 3 methods agree in sign, and span 1.3, or 65% of ωB97M-V's value. They share the structures and the model of the water, whose errors aren't in that spread."}, {"model": "with no outer waters", "equation": "[Ti(H₃SiO₄)(OH)(H₂O)₄]²⁺ + H₄SiO₄ ⇌ [Ti(H₃SiO₄)₂(H₂O)₄]²⁺ + H₂O", "known_error": "We found too few measured constants of this sort to check it. As a rough guide, this is the check of our binding constants. Against 553 binding constants that were measured, or follow from measured constants, ωB97M-V's values with no outer waters were 9.3 powers of ten off on average (185% of their mean size), with a mean error of +9.3.", "log₁₀ K of exchange": {"ωB97M-V": -0.4, "PBE0-D3(BJ)": 0.4, "r²SCAN-D4": 0.0, "LC-ωPBE-D3(BJ)": 0.2}, "agreement": "The 4 methods differ in sign, and span 0.8. They share the structures and the model of the water, whose errors aren't in that spread.", "in_another_continuum": {"ωB97M-V in C-PCM": 0.3}}], "free_energy's_parts_kJ_per_mol": {"ωB97M-V energy in a vacuum": -102.9, "ωB97M-V SMD solvation": 73.7, "B3LYP-D4 nuclear motion, with spin and symmetry": 31.4, "total with no outer waters": 2.2, "ωB97M-V change to the model with outer waters": 9.0, "total with 12 outer waters": 11.3}, "species": [{"species": "[Ti(H₃SiO₄)(OH)(H₂O)₄]²⁺", "spin": "singlet", "coordination_number": 6, "shape": "octahedral", "opposite_each_other": ["H₂O and H₂O", "H₂O and O of H₃SiO₄", "H₂O and OH"], "bonds_to_the_centre": [{"donor": "O of H₃SiO₄", "B3LYP-D4_lengths_Å": [1.79], "ωB97M-V_bond_orders": [1.08]}, {"donor": "OH", "B3LYP-D4_lengths_Å": [1.771], "ωB97M-V_bond_orders": [1.22]}, {"donor": "H₂O", "B3LYP-D4_lengths_Å": [2.055, 2.061, 2.101, 2.152], "ωB97M-V_bond_orders": [0.42, 0.42, 0.35, 0.31]}], "ωB97M-V_charges_e": {"Ti": 1.55, "H₃SiO₄": -0.23, "H₂O, on average": 0.22, "OH": -0.21}, "the_ligands'_movable_protons_are_on": {"O": 3}, "most_positive_proton": {"on": "O", "ωB97M-V_charge_e": 0.459, "B3LYP-D4_bond_length_Å": 0.973}, "ωB97M-V_levels_eV": {"highest filled": -11.801, "lowest empty": -0.719}, "ωB97M-V_dipole_D": 22.02, "ωB97M-V_SMD_solvation_energy_kJ_per_mol": -972.8, "B3LYP-D4_zero_point_energy_kJ_per_mol": 419.9, "symmetry_number": 1, "searched": {"relaxations by the learned potential": 660, "constitutions ranked by DFT": 52, "forms that DFT began to relax": 10}, "its_clusters_with_outer_waters": [{"hydrogen_bonds_given_to_the_outer_waters": 10, "hydrogen_bonds_taken_from_them": 2, "ωB97M-V_charge_on_them_e": 0.86, "B3LYP-D4_bonds_to_the_centre_Å": {"O of H₃SiO₄": [1.822], "OH": [1.754], "H₂O": [2.05, 2.054, 2.103, 2.156]}, "ωB97M-V_chemical_potential_less_that_with_no_outer_waters_kJ_per_mol": -63.8}]}, {"species": "H₄SiO₄", "spin": "singlet", "the_ligands'_movable_protons_are_on": {"O": 4}, "most_positive_proton": {"on": "O", "ωB97M-V_charge_e": 0.428, "B3LYP-D4_bond_length_Å": 0.969}, "ωB97M-V_most_negative_donor's_charge_e": -0.92, "ωB97M-V_levels_eV": {"highest filled": -11.719, "lowest empty": 0.585}, "ωB97M-V_dipole_D": 0.04, "ωB97M-V_SMD_solvation_energy_kJ_per_mol": -61.8, "B3LYP-D4_zero_point_energy_kJ_per_mol": 146.7, "symmetry_number": 2, "searched": {"relaxations by the learned potential": 176, "constitutions ranked by DFT": 1, "forms that DFT began to relax": 5}, "its_clusters_with_outer_waters": [{"hydrogen_bonds_given_to_the_outer_waters": 4, "hydrogen_bonds_taken_from_them": 5, "ωB97M-V_charge_on_them_e": 0.13, "ωB97M-V_chemical_potential_less_that_with_no_outer_waters_kJ_per_mol": 3.9}, {"hydrogen_bonds_given_to_the_outer_waters": 4, "hydrogen_bonds_taken_from_them": 5, "ωB97M-V_charge_on_them_e": 0.13, "ωB97M-V_chemical_potential_less_that_with_no_outer_waters_kJ_per_mol": 3.7}, {"hydrogen_bonds_given_to_the_outer_waters": 4, "hydrogen_bonds_taken_from_them": 5, "ωB97M-V_charge_on_them_e": 0.12, "ωB97M-V_chemical_potential_less_that_with_no_outer_waters_kJ_per_mol": 6.5}]}, {"species": "[Ti(H₃SiO₄)₂(H₂O)₄]²⁺", "spin": "singlet", "coordination_number": 6, "shape": "octahedral", "opposite_each_other": ["H₂O and H₂O", "H₂O and O of H₃SiO₄", "H₂O and O of H₃SiO₄"], "bonds_to_the_centre": [{"donor": "O of H₃SiO₄", "B3LYP-D4_lengths_Å": [1.785, 1.789], "ωB97M-V_bond_orders": [1.09, 1.08]}, {"donor": "H₂O", "B3LYP-D4_lengths_Å": [2.053, 2.054, 2.099, 2.109], "ωB97M-V_bond_orders": [0.43, 0.44, 0.37, 0.35]}], "ωB97M-V_charges_e": {"Ti": 1.55, "H₃SiO₄, on average": -0.22, "H₂O, on average": 0.22}, "the_ligands'_movable_protons_are_on": {"O": 6}, "most_positive_proton": {"on": "O", "ωB97M-V_charge_e": 0.458, "B3LYP-D4_bond_length_Å": 0.973}, "ωB97M-V_levels_eV": {"highest filled": -11.81, "lowest empty": -0.909}, "ωB97M-V_dipole_D": 20.85, "ωB97M-V_SMD_solvation_energy_kJ_per_mol": -930.1, "B3LYP-D4_zero_point_energy_kJ_per_mol": 513.7, "symmetry_number": 2, "searched": {"relaxations by the learned potential": 308, "constitutions ranked by DFT": 25, "forms that DFT began to relax": 9}, "B3LYP-D4_harmonic_wavenumbers_cm⁻¹": "22 29 35 53 89 101 119 120 140 142 153 168 173 179 184 203 205 212 227 236 236 244 255 276 279 290 302 305 318 321 324 338 345 372 379 382 398 405 416 446 465 548 556 585 625 660 717 765 768 769 777 795 821 827 848 866 882 919 926 934 965 977 1014 1566 1582 1586 1606 3326 3354 3714 3732 3776 3778 3796 3797 3802 3804 3808 3808 3812 3813", "B3LYP-D4_atoms_Å": "Ti 0.000 0.000 0.000; O 1.624 -0.388 -0.642; Si 3.143 -0.977 -0.487; O 4.165 0.258 -0.738; O 3.497 -2.145 -1.561; O 3.112 -1.527 1.063; O 0.088 1.749 0.342; Si -0.466 3.115 1.066; O -0.730 4.312 0.002; O 0.628 3.753 2.081; O -1.823 2.560 1.805; O -1.834 0.004 1.020; O 0.703 -0.668 1.811; O -0.952 0.397 -1.775; O -0.665 -1.949 -0.452; H -1.366 4.189 -0.719; H 3.887 -1.911 1.500; H -2.410 3.134 2.320; H 5.079 0.093 -1.018; H 0.947 3.235 2.836; H 3.097 -3.024 -1.475; H -1.552 -2.287 -0.241; H -2.055 0.855 1.478; H -0.048 -2.700 -0.409; H -1.399 1.245 -1.936; H 1.591 -1.112 1.807; H 0.129 -1.092 2.470; H -1.422 -0.295 -2.273; H -2.133 -0.734 1.576", "its_clusters_with_outer_waters": [{"hydrogen_bonds_given_to_the_outer_waters": 11, "hydrogen_bonds_taken_from_them": 2, "ωB97M-V_charge_on_them_e": 0.88, "B3LYP-D4_bonds_to_the_centre_Å": {"O of H₃SiO₄": [1.799, 1.805], "H₂O": [1.993, 2.07, 2.077, 2.142]}, "ωB97M-V_chemical_potential_less_that_with_no_outer_waters_kJ_per_mol": -59.1}], "the_first_cluster's_B3LYP-D4_atoms_Å": "Ti 0.000 0.000 0.000; O 1.726 -0.374 -0.372; Si 3.125 -1.133 0.002; O 4.284 0.007 -0.009; O 3.468 -2.307 -1.072; O 2.925 -1.741 1.521; O 0.124 1.667 0.665; Si -0.554 2.977 1.387; O -0.595 4.246 0.360; O 0.315 3.467 2.663; O -2.051 2.425 1.770; O -2.042 -0.003 0.647; O 0.272 -0.887 1.850; O -0.604 0.737 -1.750; O -0.574 -1.857 -0.733; H -1.020 4.060 -0.504; H 2.778 -2.718 1.643; H -2.727 3.004 2.219; H 5.199 -0.231 0.208; H 0.585 2.753 3.308; H 2.753 -2.979 -1.177; H -1.467 -2.277 -0.645; H -2.265 0.854 1.094; H 0.088 -2.604 -0.749; H -1.051 1.638 -1.716; H 1.141 -1.326 1.976; H -0.462 -1.460 2.221; H -1.151 0.203 -2.421; H -2.738 -0.171 -0.050; O 1.209 -3.839 -0.802; H 0.946 -4.602 -1.340; H 1.452 -4.193 0.085; O -3.816 4.008 2.979; H -4.596 4.206 2.436; H -4.175 3.629 3.797; O -2.205 -0.393 -3.427; H -1.861 -1.287 -3.669; H -2.923 -0.540 -2.768; O -2.943 -3.166 -0.597; H -3.175 -3.552 0.263; H -2.999 -3.898 -1.233; O 3.250 0.124 3.606; H 3.691 -0.276 4.371; H 3.164 -0.602 2.951; O 2.252 -4.333 1.704; H 1.677 -4.520 2.464; H 2.961 -4.995 1.751; O -2.272 2.258 -4.384; H -2.308 1.294 -4.196; H -3.099 2.459 -4.848; O -3.828 -0.683 -1.224; H -4.765 -0.457 -1.120; H -3.747 -1.645 -1.024; O 0.972 1.473 4.312; H 0.245 0.831 4.303; H 1.771 0.958 4.034; O -1.926 3.019 -1.806; H -2.109 2.919 -2.778; H -2.782 2.862 -1.378; O -1.940 -2.061 2.618; H -2.086 -2.964 2.296; H -2.349 -1.479 1.947; O -0.998 -2.804 -3.880; H -0.616 -2.966 -3.002; H -1.547 -3.584 -4.059"}], "run_times": ["a search by a learned potential (OrbMol-v2, with a cheap continuum), with single points by B3LYP-D4 in C-PCM water in PySCF (26 atoms): 459 s on 16 vCPUs (Intel Xeon).", "relaxation of the likeliest forms by B3LYP-D4 in C-PCM water, in PySCF, 2 runs (26 atoms): 133 to 666 s each on 8 vCPUs (AMD EPYC).", "a search by a learned potential (OrbMol-v2, with a cheap continuum), with single points and forces by B3LYP-D4 in C-PCM water in PySCF, 3 runs (26 to 32 atoms): 485 to 995 s each on 16 vCPUs (AMD EPYC).", "a search by a learned potential (OrbMol-v2, with a cheap continuum), with single points by B3LYP-D4 in C-PCM water in PySCF, 2 runs (3 to 9 atoms): 18 to 60 s each on 8 vCPUs (AMD EPYC).", "relaxation of the likeliest forms by B3LYP-D4 in C-PCM water, in PySCF, 2 runs (3 to 9 atoms): 17 to 154 s each on 4 vCPUs (AMD EPYC).", "vibrations by B3LYP-D4 in C-PCM water, in PySCF, 2 runs (3 to 9 atoms): 5 to 172 s each on 4 vCPUs (AMD EPYC).", "def2-TZVPD single points in PySCF, in four functionals in SMD water, and in ωB97M-V also in C-PCM and a vacuum, 9 runs (3 to 23 atoms): 11 to 1,255 s each on 4 vCPUs (AMD EPYC).", "def2-TZVPD single points in PySCF, in four functionals in SMD water, and in ωB97M-V also in C-PCM and a vacuum, 4 runs (26 to 29 atoms): 712 to 1,327 s each on 8 vCPUs (AMD EPYC).", "vibrations by B3LYP-D4 in C-PCM water, in PySCF (23 atoms): 865 s on 16 vCPUs (Intel Xeon).", "a search for forms with more bound waters by a learned potential (OrbMol-v2, with a cheap continuum), with single points by B3LYP-D4 in C-PCM water in PySCF, 2 runs (26 to 32 atoms): 86 to 185 s each on 8 vCPUs (AMD EPYC, Intel Xeon).", "a search of outer waters by a learned potential (OrbMol-v2, with a cheap continuum), 5 runs (45 to 65 atoms): 722 to 1,520 s each on 32 vCPUs (AMD EPYC).", "relaxation with outer waters by B3LYP-D4 in C-PCM water, in PySCF, 5 runs (45 to 59 atoms): 342 to 2,123 s each on 16 vCPUs (AMD EPYC).", "a search of outer waters by a learned potential (OrbMol-v2, with a cheap continuum), with a closed-shell stand-in for the centre, 2 runs (59 to 65 atoms): 1,550 to 1,652 s each on 32 vCPUs (AMD EPYC).", "vibrations with outer waters by B3LYP-D4 in C-PCM water, in PySCF, 11 runs (45 to 65 atoms): 1,294 to 3,208 s each on 32 vCPUs (AMD EPYC, Intel Xeon).", "def2-TZVPD single points in PySCF, in three functionals in SMD water, 2 runs (59 to 65 atoms): 1,618 to 1,739 s each on 32 vCPUs (AMD EPYC, Intel Xeon).", "def2-TZVPD single points in PySCF, in three functionals in SMD water, 3 runs (45 atoms): 561 to 586 s each on 16 vCPUs (AMD EPYC, Intel Xeon).", "relaxation of the likeliest forms by B3LYP-D4 in C-PCM water, in PySCF (32 atoms): 2,084 s on 16 vCPUs (AMD EPYC).", "vibrations by B3LYP-D4 in C-PCM water, in PySCF (29 atoms): 1,015 s on 32 vCPUs (AMD EPYC).", "relaxation with outer waters by B3LYP-D4 in C-PCM water, in PySCF, 2 runs (65 atoms): 1,549 to 2,404 s each on 32 vCPUs (AMD EPYC, Intel Xeon)."]}